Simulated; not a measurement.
{"formula": "C10H8N2Se", "space_group": "P-1", "property": "refractive index and optical absorption", "method": {"name": "r²SCAN+rVV10 by independent particles, moved to HSE06's gap, without excitons, local fields, phonons or spin–orbit coupling", "program": "dft", "known_error": "In our tests on three crystals of molecules or rare-gas atoms the refractive index was 6 to 9% too high, partly because their relaxed cells are denser than the measured ones."}, "notes": ["Local fields, which are strong in a molecule or a molecular ion, would lower the index most along its bonds, and can halve the birefringence.", "The onsets rest on HSE06's gap, which is too narrow in such crystals, and leave out excitons, which lower a real edge and so take back much of that error, or reverse it. In our two tests, that gap lay 0.3 and 0.4 eV above the measured edge of absorption.", "Coordinates of k are in the reciprocal axes of the conventional cell.", "The remaining notes are on the crystal's structure and ground state.", "In a crystal of molecules, the gap in r²SCAN+rVV10 was typically 35 to 45% narrower than by G₀W₀ in our tests."], "values": {"refractive_index_at_long_wavelengths": 1.89, "electronic_permittivity": 3.59, "refractive_index_at_589_nm": 1.96, "refractive_index_at_589_nm_by_polarisation": {"nearly perpendicular to the ac plane": 1.71, "at 5° from a": 1.99, "at 16° from c": 2.15}, "birefringence_at_long_wavelengths": 0.383, "birefringence_at_589_nm": 0.439, "abbe_number": 18, "onset_of_direct_absorption_at_1_per_μm_eV": 4.0, "onset_above_band_gap_eV": 0.21, "onset_of_direct_absorption_at_10_per_μm_eV": 4.02, "direct_absorption_at_589_nm_per_μm": 0, "efficiency_of_an_ideal_solar_cell_0.5_μm_thick_by_direct_absorption_percent": 0.0}, "structure": {"cell": {"a": 5.673, "b": 8.11, "c": 10.404, "alpha": 105.91, "beta": 105.82, "gamma": 98.24}, "sites": [["C", "2i", 0.0094, 0.4107, 0.2378], ["C", "2i", 0.052, 0.7486, 0.5705], ["C", "2i", 0.1174, 0.9143, 0.2034], ["C", "2i", 0.1862, 0.8568, 0.0835], ["C", "2i", 0.2061, 0.42, 0.3556], ["C", "2i", 0.2292, 0.6868, 0.7834], ["C", "2i", 0.2616, 0.7666, 0.6851], ["C", "2i", 0.3912, 0.7793, 0.093], ["C", "2i", 0.4349, 0.8281, 0.3367], ["C", "2i", 0.4815, 0.2355, 0.7771], ["H", "2i", 0.0417, 0.0242, 0.8014], ["H", "2i", 0.0433, 0.4779, 0.1654], ["H", "2i", 0.0721, 0.8126, 0.4935], ["H", "2i", 0.0814, 0.8729, 0.9858], ["H", "2i", 0.3207, 0.2947, 0.7627], ["H", "2i", 0.395, 0.4955, 0.3762], ["H", "2i", 0.4442, 0.8423, 0.6969], ["H", "2i", 0.4664, 0.1817, 0.5614], ["N", "2i", 0.1786, 0.342, 0.4502], ["N", "2i", 0.237, 0.9014, 0.3287], ["Se", "2i", 0.4834, 0.2951, 0.0606]], "relaxed_in": "r²SCAN+rVV10", "starting_structure": "a measured one from the Crystallography Open Database"}, "ground_state": {"method": "r²SCAN+rVV10", "program": "dft", "energy_above_hull_meV_per_atom": 255, "magnetic_order": "none"}, "notes_on_the_results": {"notes": ["Every transition is moved up by 0.76 eV, which makes the least direct gap 4.00 eV, as in HSE06. The band gap in HSE06 is 3.79 eV, and without phonons nothing is absorbed between the two.", "The transition across r²SCAN+rVV10's least direct gap, at a point near k = (−0.15, 0.51, 0.06), is weak: its Kane energy 2|p|²/m is 0.59 eV, as a mean over polarisations. The first transition at that point whose mean Kane energy is 1 eV or more lies 0.70 eV higher. But absorption is strong just above that gap, so the transition across the least direct gap doesn't describe the edge.", "Some polarisation reaches 1 per μm at 4.00 eV, and at 4.11 eV all of them do, a spread of 0.11 eV. The first polarisation lies nearly perpendicular to the ab plane and the last at 39° from b, 88° apart.", "Up to 11 eV, the mean ε₂, smoothed by 0.1 eV, has peaks of 3.5 at 4.6 eV and 4.2 at 6.1 eV."]}, "run_times": {"this_property": ["HSE06 single point with band energies (42 atoms, 18 k-points, bands at 7 k-points): 32 s on 16 vCPUs (AMD EPYC).", "r²SCAN+rVV10 single point with independent-particle optics (42 atoms, 45 k-points, 178 bands, k·p interpolation between the k-points): 43 s on 16 vCPUs (Intel Xeon).", "r²SCAN+rVV10 single point with independent-particle optics (42 atoms, 45 k-points, 1 k-point for the optics, 60 empty bands): 28 s on 16 vCPUs (Intel Xeon).", "Together these used 27 vCPU-minutes."]}}